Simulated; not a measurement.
{"step": "CH3C(CH3)NCHCH* → CH3C(CH3)N* + C2H2*", "face": "Ni₂Al₃(10-11)", "about": "Part of a network of reactions for the thermal atomic layer deposition of Ni2Al3 on itself. The slab was cut from the crystal at rev-vdW-DF2's lattice (a = 4.023, c = 4.895 Å), and is 8.5 Å thick, with its lowest 56% of atoms held and Al outermost. In rev-vdW-DF2 it had the lowest surface energy of 27 endings of 9 low-index faces that aren't polar, each in its smallest cell, at chemical potentials midway between those of the film's equilibria with its two neighbouring solids. In rev-vdW-DF2's tests of this slab with Cl, CO and an adatom, a finer k-mesh than the energies' moved an energy of adsorption by up to 0.01 eV (0.9%), a wider cell (where the site was the same) by 0.01 eV (0.9%), and more held layers by 0.04 eV (2.9%), where the percentages are of those energies' mean size.", "method": "Plane-wave PAW DFT in our DFT code. rev-vdW-DF2 made the structures and vibrations, from starts that learned potentials proposed, and r²SCAN+rVV10, optB88-vdW and RPBE are single points on those structures. optB88-vdW is close kin to rev-vdW-DF2, so their agreement shows little, and RPBE has no dispersion, so it binds large fragments too weakly. A star marks what is adsorbed. Each fragment is alone in its cell on a clean face, where a film that grows is crowded and rough. Energies are electronic, with no zero-point energy unless they say so. The slab is Al60Ni30, with its lowest 50 atoms held, in a cell of 1.21 nm² by 27.5 Å, with a dipole correction. Its k-mesh is 2×2 shifted for structures and 3×3 for energies, which are extrapolated from a Gaussian smearing of 0.2 eV. Each energy had a search for lower electronic states. rev-vdW-DF2's also tested for a magnet, and the other methods have spin only where it found one. Wavenumbers are with the slab held still, so by the reduced mass the stretch of a bond to one of its atoms is too low, by up to about half where that atom is much the lighter. Reactants and products are each at their lowest found, and apart, from runs that aren't among those timed here. Atoms count as bonded within 1.22 times the sum of their covalent radii plus 0.1 Å, and hollows of different stacking aren't told apart.", "search": "The learned potential PET-MAD began 18 scans and 40 guesses with the bonds half made, and refined the lowest, which it also tried at 24 other places. Another learned potential climbed from 32 copies of the lowest tops. DFT tried 3 of the lowest paths, and a lower one may exist. Moves between sites and conformers are taken to be faster than the step. One calculator jumped between all these structures, which is the likely cause of any warning on its trajectory's energy.", "known_errors": ["Against 15 barriers of small molecules on Ru, Rh, Ir and NiAl, derived from measurements (three are those of functionals that match molecular beams, one of them RPBE), the mean absolute error was 0.41 eV (46% of the mean size) in rev-vdW-DF2, 0.50 (55%) in r²SCAN+rVV10, 0.35 (39%) in optB88-vdW and 0.16 (18%) in RPBE. On average rev-vdW-DF2 put the 7 from the gas 0.56 eV (77%) too low, the 5 splittings on the surface 0.29 eV (31%) too low and the 3 recombinations 0.28 eV (22%) too high. In rev-vdW-DF2, 29 differences between them of over 0.2 eV (0.87 on average) were 58% off, and 86% had the right sign. So rev-vdW-DF2 missed our pass mark (0.2 eV and 25%, with differences under 50% off and 85% right in sign). RPBE met it. Trends between faces are barely tested. No measured case had a halogen, a precursor or a large ligand, or was on Mo or a silicide.", "A random 162 steps were searched again on PET-MAD alone, about three times as hard and from another seed. In rev-vdW-DF2 its top was over 0.1 eV lower (about 14% of a typical barrier) in 24, and that much higher in 11. Only 10 of the lower ones were converged saddles that lead to the products, and those were at most 0.5 eV lower.", "As a test of the program alone, VASP made r²SCAN+rVV10 single points on the same structures for 1099 steps of smaller fragments without spin. Its barriers differed from our DFT code's by a mean 0.004 eV (0.6% of their mean size), and by at most 0.03."], "outcome": "The top is a saddle that was converged on DFT's forces, with a negative curvature along its mode. DFT relaxations from its two sides gave the structures before and after it. Those could stop at 0.05 eV/Å, so either may be a shelf and no true minimum.", "top_above_the_reactants_eV": {"rev-vdW-DF2": 0.93, "r²SCAN+rVV10": 0.84, "optB88-vdW": 0.85, "RPBE": 0.66, "range": "0.27 eV, 33% of their mean size (0.09 eV without RPBE)"}, "reaction_energy_eV": {"rev-vdW-DF2": -0.96, "r²SCAN+rVV10": -1.13, "optB88-vdW": -1.03, "RPBE": -0.82, "range": "0.31 eV, 31% of their mean size (0.17 eV without RPBE)", "signs": "agree"}, "rates": {"about": "By transition-state theory, at kT/h over the highest in free energy of the top and the two sides, with no tunnelling, diffusion or count of equivalent paths. Where two fragments meet, a constant is per site, and is to be multiplied by both coverages. The adsorbate's atoms vibrate harmonically on a rigid slab, with imaginary modes and those under 50 cm⁻¹ raised to that, which understates the entropy of what is loosely bound.", "°C": [200, 300, 400], "forward": {"rev-vdW-DF2_zero_point_change_to_the_top_eV": -0.09, "rev-vdW-DF2_prefactor_over_the_top_at_300_°C_per_s": "3.2e+14", "log10_rate_constant_per_s": {"rev-vdW-DF2": [5.4, 7.1, 8.3], "r²SCAN+rVV10": [6.4, 7.9, 9.0], "optB88-vdW": [6.2, 7.8, 8.9], "RPBE": [8.3, 9.5, 10.3], "range": [2.9, 2.4, 2.0], "range_without_RPBE": [1.0, 0.8, 0.7]}}, "backward": {"rev-vdW-DF2_zero_point_change_to_the_top_eV": 0.02, "rev-vdW-DF2_prefactor_over_the_top_at_300_°C_per_s": "5.0e+14", "log10_rate_constant_per_s": {"rev-vdW-DF2": [-5.7, -2.1, 0.5], "r²SCAN+rVV10": [-6.5, -2.7, -0.1], "optB88-vdW": [-5.7, -2.1, 0.5], "RPBE": [-1.3, 1.5, 3.6], "range": [5.2, 4.2, 3.7], "range_without_RPBE": [0.8, 0.6, 0.6]}}}, "in_rev-vdW-DF2": {"apart": {"CH3C(CH3)NCHCH*": "C to 2 Al; N to 1 Al; C to 1 Al", "CH3C(CH3)N*": "C to 1 Al; N to 4 Al", "C2H2*": "C to 2 Al (×2)"}, "along_the_path": {"before": {"eV_against_the_top_on_the_structures_mesh": -0.84, "parting_C3–N5_Å": 1.46, "bonded": "C to 2 Al; C to 1 Al; N to 1 Al"}, "top": {"eV_against_the_top_on_the_structures_mesh": 0.0, "parting_C3–N5_Å": 2.31, "bonded": "C to 2 Al; C to 1 Al; N to 1 Al"}, "after": {"eV_against_the_top_on_the_structures_mesh": -1.02, "parting_C3–N5_Å": 4.04, "bonded": "C to 2 Al (×2); N to 2 Al"}}, "at_the_top": {"bonds_to_the_slab_Å": {"C1–Al(s)": [2.04, 2.07], "C3–Al(s)": [2.03], "N5–Al(s)": [1.84]}, "own_bonds_Å": {"C1–C3": 1.41, "N5–C6": 1.27, "C6–C7": 1.51, "C6–C11": 1.51}, "bader_charge_e": -2.47, "bader_charges_e": {"C1": -1.15, "C3": -0.65, "N5": -1.5, "C6": 0.74, "C7": -0.0, "C11": 0.01}, "work_function_eV": {"clean": 3.87, "with_it": 3.3}, "largest_move_of_a_slab_atom_Å": 0.53, "wavenumbers_cm-1": "111i 28 57 68 115 122 138 207 259 288 358 428 433 464 488 534 692 816 882 894 910 1010 1051 1058 1171 1204 1223 1330 1337 1403 1410 1422 1431 1668 2911 2918 2934 2969 2978 2986 3006 3050", "structure_Å": "C1 0.00 0.00 1.49; H2 0.29 -0.54 2.40; C3 -0.87 1.11 1.63; H4 -1.34 1.27 2.61; N5 0.61 2.82 2.08; C6 0.94 3.22 3.24; C7 2.24 3.93 3.54; H8 2.98 3.77 2.73; H9 2.66 3.59 4.50; H10 2.06 5.01 3.62; C11 0.03 3.04 4.44; H12 -0.98 2.75 4.14; H13 -0.02 3.97 5.02; H14 0.45 2.27 5.11; Al(s) 1.47 -0.18 0.04; Al(s) -1.14 -0.90 0.05; Al(s) -1.85 1.89 0.04; Al(s) 0.94 2.72 0.27"}}, "run_times": ["a search for a fragment's poses with the learned potential PET-MAD (104 atoms): 706 s on 16 vCPUs (Intel Xeon).", "a search for a step's saddles with the learned potential PET-MAD (104 atoms): 2,328 s on 16 vCPUs (Intel Xeon).", "rev-vdW-DF2 search for a saddle and its ends in our DFT code, with the learned potential PET-MAD choosing the steps, 2 runs (104 atoms): 788 to 1,416 s each on 16 vCPUs (AMD EPYC, Intel Xeon).", "rev-vdW-DF2 relaxation of a slab in our DFT code (90 atoms): 31 s on 16 vCPUs (AMD EPYC).", "rev-vdW-DF2 single point on a slab in our DFT code, with a search for lower electronic states, 3 runs (90 to 104 atoms): 22 to 587 s each on 16 vCPUs (AMD EPYC, Intel Xeon).", "r²SCAN+rVV10 single point on a slab in our DFT code, with a search for lower electronic states, 2 runs (90 to 104 atoms): 209 to 408 s each on 16 vCPUs (Intel Xeon).", "optB88-vdW single point on a slab in our DFT code, with a search for lower electronic states, 2 runs (90 to 104 atoms): 74 to 123 s each on 16 vCPUs (AMD EPYC, Intel Xeon).", "RPBE single point on a slab in our DFT code, with a search for lower electronic states, 2 runs (90 to 104 atoms): 62 to 205 s each on 16 vCPUs (Intel Xeon).", "searches for saddles and their ends with a learned potential, and not DFT (104 atoms): 33 s on one shared H100.", "rev-vdW-DF2 force constants of an adsorbate by finite differences in our DFT code, 3 runs (104 atoms): 400 to 869 s each on 16 vCPUs (AMD EPYC, Intel Xeon)."]}